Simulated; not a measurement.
{"formula": "Au2AgGa", "space_group": "P2_1/c", "property": "Mössbauer parameters", "of": {"nucleus": "197Au"}, "method": {"name": "r²SCAN", "program": "dft", "known_error": "Those of linear gold(I) were 11 to 38% too small, and those of square-planar gold(III) up to 1.9 mm/s off, most of all where the measured one is near zero."}, "notes": ["Spin–orbit coupling is left out, which can move the gradients at and beside Au. In our tests it moved some heavy elements' by next to nothing, and Bi's in Bi₂Se₃ by over half."], "values": {"sites": {"Au1": {"isomer_shift_mm_per_s": null, "quadrupole_splitting_mm_per_s": 1.01, "Vzz_1e21_V_per_m2": 9.39, "asymmetry": 0.31, "Vzz_axis": "towards a neighbouring Ga"}, "Au2": {"isomer_shift_mm_per_s": null, "quadrupole_splitting_mm_per_s": 0.55, "Vzz_1e21_V_per_m2": 4.84, "asymmetry": 0.63, "Vzz_axis": "at 43° to its shortest bond (to Ga)"}}}, "structure": {"cell": {"a": 9.418, "b": 5.92, "c": 4.969, "beta": 91.38}, "sites": [["Au", "4e", 0.1129, 0.1088, 0.3512], ["Au", "4e", 0.3669, 0.6261, 0.07], ["Ag", "4e", 0.3804, 0.1316, 0.0776], ["Ga", "4e", 0.1421, 0.5825, 0.3694]], "relaxed_in": "r²SCAN", "starting_structure": "a calculated one from the Alexandria database"}, "ground_state": {"method": "r²SCAN", "program": "dft", "energy_above_hull_meV_per_atom": 55, "magnetic_order": "none"}, "notes_on_the_results": {"notes": ["The parameters are for atoms at rest. Velocities are for the γ ray of 77.3 keV. The splitting has the sign of eQVzz, for the ground level's tabulated quadrupole moment Q of +547 mb (Stone, IAEA, INDC(NDS)-0833, 2021). A site's number counts its element's sites in the structure's order.", "At Au1 the isomer shift comes out as +1.97 mm/s.", "At Au2 the isomer shift comes out as +0.95 mm/s.", "By Löwdin's projections in the DFT code, Au1's d orbitals hold 9.65 electrons, and dxy + dx²−y² − (dxz + dyz)/2 − dz² is −0.02, with z along the axis of Vzz; Au2's d orbitals hold 9.73 electrons, and dxy + dx²−y² − (dxz + dyz)/2 − dz² is +0.03, with z along the axis of Vzz. These counts move charge from anions to cations, so they compare only between sites with like neighbours, and to about 0.03 electron. A positive imbalance makes Vzz more positive, but uneven p orbitals, which aren't counted, often outweigh it.", "The isomer shift is against a source in Pt, from the density at the nucleus by a straight line that is fitted to the measured shifts of 12 sites. It misses those by nearly a fifth of their range, so the shift isn't given as a value."]}, "run_times": {"this_property": ["r²SCAN single point with electric field gradients (16 atoms, 702 k-points): 40 s on 16 vCPUs (Intel Xeon).", "r²SCAN single point with electric field gradients on a coarser k-mesh as a check (16 atoms, 336 k-points): 85 s on 4 vCPUs (Intel Xeon).", "r²SCAN single point (16 atoms, 336 k-points): 61 s on 16 vCPUs (Intel Xeon).", "Together these used 33 vCPU-minutes."]}}